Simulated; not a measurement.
{"formula": "Sb3AsTe6", "space_group": "P2_1/m", "property": "Seebeck coefficient against doping and temperature", "of": {"carriers": "electrons"}, "method": {"name": "Boltzmann equation at a constant relaxation time, on r²SCAN's bands with spin–orbit coupling and without rVV10", "program": "The DFT code and BoltzTraP2 26.3.1", "known_error": "In our tests on six undoped semimetals at 300 K, it had the wrong sign in four, and missed the measured coefficients by 9 to 177 μV/K. In later tests with the DFT code on ScAs and WSi₂, whose bands overlap by over 1 eV, it had the right signs, and missed their small coefficients by up to 7 μV/K. In our tests on 18 doped crystals with gaps under 1 eV in r²SCAN, it missed 76 measured coefficients by 24 μV/K in the median, and nine in ten by under 100. Our checks add no k-points between the lines that a note describes, so a value can occasionally be off by several times what they show, above all where many bands cross near an edge, as in a supercell."}, "notes": ["The undoped values hang on the gap, and the coefficient above all on the assumption that electrons and holes have the same relaxation time.", "Each mass is that of one parabolic band with as many electrons and the same conductivity or Seebeck coefficient. Those are of the electrons alone, and count the undoped crystal's own among them.", "The values without an axis are for grains of all orientations side by side. In so low a symmetry the axes are the conductivity's principal ones, which are found anew at each doping and temperature.", "While one sign of carrier conducts, the coefficient depends on how the relaxation time changes with energy, and not on its length. The second set of values has scattering in proportion to the density of states, which in doped crystals missed measurements by more, nearly always falling short, and sometimes had the wrong sign.", "Doping only moves the Fermi level in the static crystal's bands, which is crude at 10²¹ per cm³. Phonon drag and polarons are left out, and whether the crystal can be so doped or so heated isn't calculated.", "The remaining notes are on the crystal's structure and ground state.", "Without spin–orbit coupling, a narrow gap in r²SCAN+rVV10 of a compound of Sb, Te, Hg or Tl can be too wide as well as too narrow."], "caution": "Some of these results are doubtful; see the notes after them.", "structure": {"cell": {"a": 13.157, "b": 4.196, "c": 13.163, "beta": 112.34}, "sites": [["Sb", "2e", 0.0626, 0.25, 0.3101], ["Sb", "2e", 0.4157, 0.25, 0.8566], ["Sb", "2e", 0.6474, 0.25, 0.5666], ["As", "2e", 0.8007, 0.25, 0.0378], ["Te", "2e", 0.0518, 0.25, 0.9119], ["Te", "2e", 0.249, 0.25, 0.2529], ["Te", "2e", 0.399, 0.25, 0.0683], ["Te", "2e", 0.4418, 0.25, 0.6136], ["Te", "2e", 0.768, 0.25, 0.2225], ["Te", "2e", 0.8678, 0.25, 0.5258]], "relaxed_in": "r²SCAN+rVV10", "starting_structure": "a calculated one from the Alexandria database"}, "values": {"net_doping_per_cm3": [1e+18, 1e+19, 1e+20, 1e+21], "seebeck_coefficient_microvolt_per_K": {"300 K": [-197, -160, -54, -20], "600 K": [-109, -132, -117, -43], "900 K": [-93, -101, -136, -67]}, "seebeck_coefficient_with_scattering_by_density_of_states_microvolt_per_K": {"300 K": [-200, -90, 2, -3], "600 K": [-127, -114, -27, 5], "900 K": [-96, -92, -55, 10]}, "seebeck_coefficient_by_axis_microvolt_per_K": {"best conducting": {"300 K": [-226, -170, -54, -11], "600 K": [-126, -145, -116, -33], "900 K": [-93, -102, -132, -59]}, "second": {"300 K": [-210, -157, -46, -40], "600 K": [-124, -139, -99, -60], "900 K": [-106, -112, -125, -75]}, "third": {"300 K": [-45, -105, -90, -19], "600 K": [20, -30, -183, -48], "900 K": [-64, -80, -180, -81]}}, "conductivity_over_relaxation_time_1e18_per_ohm_m_s": {"300 K": [0.31, 1.3, 7.2, 29], "600 K": [1.8, 2.1, 6.4, 28], "900 K": [3.9, 4.1, 6.3, 26]}, "conductivity_over_relaxation_time_by_axis_1e18_per_ohm_m_s": {"best conducting": {"300 K": [0.52, 2.3, 14, 48], "600 K": [3.3, 3.9, 12, 47], "900 K": [7.3, 7.6, 12, 44]}, "second": {"300 K": [0.29, 1.2, 6.4, 24], "600 K": [1.5, 1.8, 5.3, 21], "900 K": [3.0, 3.1, 4.9, 19]}, "third": {"300 K": [0.13, 0.36, 1.2, 15], "600 K": [0.61, 0.62, 1.6, 15], "900 K": [1.5, 1.5, 2.2, 15]}}, "undoped_seebeck_coefficient_microvolt_per_K": {"300 K": -154, "600 K": -106, "900 K": -92}, "undoped_seebeck_coefficient_with_scattering_by_density_of_states_microvolt_per_K": {"300 K": -222, "600 K": -129, "900 K": -96}, "undoped_seebeck_coefficient_by_axis_microvolt_per_K": {"best conducting": {"300 K": -195, "600 K": -123, "900 K": -92}, "second": {"300 K": -173, "600 K": -122, "900 K": -105}, "third": {"300 K": 30, "600 K": 26, "900 K": -63}}, "undoped_conductivity_over_relaxation_time_1e18_per_ohm_m_s": {"300 K": 0.25, "600 K": 1.8, "900 K": 3.9}, "undoped_conductivity_over_relaxation_time_by_axis_1e18_per_ohm_m_s": {"best conducting": {"300 K": 0.4, "600 K": 3.2, "900 K": 7.3}, "second": {"300 K": 0.22, "600 K": 1.5, "900 K": 3.0}, "third": {"300 K": 0.11, "600 K": 0.61, "900 K": 1.5}}, "undoped_carriers_of_each_sign_per_cm3": {"300 K": 1.4e+18, "600 K": 1.6e+19, "900 K": 5.3e+19}, "fermi_level_above_the_conduction_band_bottom_eV": {"300 K": [-0.01, 0.04, 0.18, 0.43], "600 K": [0.01, 0.03, 0.15, 0.41], "900 K": [0.03, 0.04, 0.11, 0.39]}, "conductivity_mass_in_electron_masses": {"300 K": [0.2, 0.22, 0.39, 0.97], "600 K": [0.32, 0.33, 0.45, 1.0], "900 K": [0.49, 0.49, 0.56, 1.1]}, "seebeck_mass_in_electron_masses": {"300 K": [0.3, 0.32, 0.39, 0.68], "600 K": [0.39, 0.4, 0.49, 0.72], "900 K": [0.52, 0.52, 0.57, 0.77]}, "highest_power_factor_over_relaxation_time_1e10_W_per_m_K2_s": {"300 K": 3.8, "600 K": 9.8, "900 K": 16}, "doping_at_that_power_factor_per_cm3": {"300 K": 3e+20, "600 K": 3e+20, "900 K": 3e+20}, "seebeck_coefficient_at_that_power_factor_microvolt_per_K": {"300 K": -51, "600 K": -89, "900 K": -110}, "with_a_coefficient_of_at_least_100_microvolt_per_K": {"highest_power_factor_over_relaxation_time_1e10_W_per_m_K2_s": {"300 K": 3.4, "600 K": 9.5}, "doping_at_that_power_factor_per_cm3": {"300 K": 1e+19, "600 K": 2e+20}, "seebeck_coefficient_at_that_power_factor_microvolt_per_K": {"300 K": -138, "600 K": -100}}, "gap_of_these_bands_eV": 0.13}, "ground_state": {"method": "r²SCAN+rVV10", "program": "dft", "energy_above_hull_meV_per_atom": 42, "magnetic_order": "none"}, "notes_on_the_results": {"notes": ["The undoped crystal's own electrons and holes change the coefficient by 10 μV/K or more up to 10¹⁸ per cm³ at 300 K, up to 10¹⁹ at 600 K and up to 10²⁰ at 900 K, and the second set's often at heavier doping and lower temperature too. Those values hang on the gap, and on giving electrons and holes the same relaxation time. r²SCAN usually makes a gap too narrow. HSE06 gives these bands a gap of 0.28 eV.", "The bands have a gap of 0.13 eV, against a gap of 0.18 eV without spin–orbit coupling. A narrow gap or an overlap can change much with the method, and these results with it.", "The sums count the calculated bands' states within 1.2 eV of the band edges, with BoltzTraP2's limit on the Fermi function's argument (fd._FD_XMAX) set to 60. For the second set, our script finds the mean squared velocity at each energy in bins of 0.005 meV, on up to eight randomly shifted k-meshes.", "BoltzTraP2 interpolated the bands from 2,155 k-points that symmetry leaves distinct, and misses further points near the edges by about 1 meV. The crystal's lattice planes lie up to 12.2 Å apart, so each k-point near a band edge was put on a line of 16 across the zone, at right angles to those planes. As a check, the sums were repeated with lines of half as many, and with a Fourier series that is smoother from one line to the next, and on a coarser mesh of the interpolated bands, each time with other random shifts. That changes the given tables of Seebeck coefficients and conductivities by 5% or less, with a coefficient's size taken as at least 86 μV/K and at most 500.", "The highest power factor is sought among the dopings of 10¹⁷ to 10²¹ per cm³ that give the coefficient the carriers' own sign, and leave the Fermi level within 0.5 eV of the gap. At 300 and 600 K its coefficient is under 100 μV/K in size, so the carriers' own conduction of heat would leave a poor thermoelectric.", "The remaining notes are on the crystal's structure and ground state.", "The ground state's band edges weren't searched for again with spin–orbit coupling, so its gap with that may be too wide."]}, "run_times": {"this_property": ["r²SCAN single point (20 atoms, 18 k-points): 24 s on 4 vCPUs (AMD EPYC).", "r²SCAN single point (20 atoms, 56 k-points): 14 s on 16 vCPUs (AMD EPYC).", "r²SCAN single point with band energies, 4 runs (20 atoms, 40 k-points): from 20 s (bands at 26 k-points) to 32 s (bands at 86 k-points) on 16 vCPUs (AMD EPYC), summing to 97 s.", "r²SCAN+SOC single point with band energies, 4 runs (20 atoms, 36 k-points): from 55 s (bands at 20 k-points) to 9.8 min (bands at 116 k-points) on 16 vCPUs, summing to 17 min.", "r²SCAN+SOC single point with band energies (20 atoms, 36 k-points, bands at 117 k-points): 7 s on one H100 GPU.", "r²SCAN+SOC single point with band energies, 14 runs (20 atoms, 36 k-points): from 2.4 min to 11 min (both of those: bands at 124 k-points) on 16 vCPUs (Intel Xeon), summing to 71 min.", "BoltzTraP2, band interpolation and Boltzmann transport, 4 runs (20 atoms, 17 bands): from 22 s (1,087 irreducible k-points) to 52 s (2,155 irreducible k-points) on 4 vCPUs (AMD EPYC), summing to 2.5 min.", "Together these used 24 vCPU-hours and 7 s of an H100."]}}